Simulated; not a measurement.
{"formula": "SrBi2Nb2O9", "space_group": "Cmc2_1", "property": "a calculation that gave no result", "of": "the optical frequencies, with the atoms that move in each", "method": {"name": "lattice dynamics at Γ, starting from the crystal as relaxed in vdW-DF3-opt2", "program": "VASP 6.6.1", "in_general": "The harmonic frequencies at the zone centre of the primitive cell are calculated in the ground state's own method and magnetic order, for a metal or an insulator. They leave out the longitudinal shift, anharmonicity and the rest of the zone, so they can't show that a crystal is stable. Against 15 or more crystals' measurements, r²SCAN's and HSE06's highest frequency was typically 2 or 3% off, more if soft. Our DFT code gives the force constants, or VASP the forces on displaced atoms, from which our own scripts take them. The scripts impose the crystal's symmetry and the acoustic sum rule, and find the modes."}, "notes": ["Its times may leave out other runs that it had begun."], "structure": {"cell": {"a": 24.884, "b": 5.562, "c": 5.565}, "sites": [["Sr", "4a", 0, 0.2485, 0], ["Bi", "8b", 0.1995, 0.2219, 0.056], ["Nb", "8b", 0.0842, 0.2511, 0.4919], ["O", "4a", 0, 0.2998, 0.4626], ["O", "8b", 0.0678, 0.0231, 0.7411], ["O", "8b", 0.086, 0.4667, 0.1889], ["O", "8b", 0.1579, 0.1825, 0.4635], ["O", "8b", 0.2485, 0.4884, 0.2761]], "relaxed_in": "vdW-DF3-opt2", "starting_structure": "a calculated one from the Materials Project"}, "notes_on_the_results": {"notes": ["VASP's energy converged, but its forces still moved by over 0.0005 eV/Å between restarts, which our script counted as an unconverged SCF. That test of ours is probably too strict here."]}, "run_times": {"this_calculation": ["VASP, vdW-DF3-opt2 forces in one displaced cell for Γ phonons, 14 runs (28 atoms, 48 k-points): 12 to 28 min each on 16 vCPUs, summing to 5.2 h.", "VASP, vdW-DF3-opt2 forces in one displaced cell for Γ phonons, with its SCF unconverged (28 atoms, 48 k-points): 28 min on 16 vCPUs (AMD EPYC).", "Together these used 90 vCPU-hours."]}}